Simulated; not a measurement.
{"formula": "Zn2Ga8Sn", "space_group": "Cmmm", "property": "Mössbauer parameters", "of": {"nucleus": "119Sn"}, "method": {"name": "r²SCAN", "program": "dft", "known_error": "In our tests its isomer shifts missed 27 measured ones by 0.12 mm/s on average, and its splittings were typically a quarter off, and too large for tin(II)."}, "notes": ["The parameters are for atoms at rest. Velocities are for the γ ray of 23.87 keV. The splitting has the sign of eQVzz, for the excited level's tabulated quadrupole moment Q of −132 mb (Stone, IAEA, INDC(NDS)-0833, 2021).", "The isomer shift is against CaSnO₃ or SnO₂, from the density at the nucleus by a straight line that is fitted to the measured shifts of 27 sites. How well it ranks similar crystals hasn't been tested.", "Spin–orbit coupling is left out, which can move the gradients at and beside Sn. In our tests it moved some heavy elements' by next to nothing, and Bi's in Bi₂Se₃ by over half.", "The remaining notes are on the crystal's structure and ground state.", "r²SCAN puts grey tin, the reference for Sn, about 0.1 eV per atom too far below white tin, the metal (against the real difference in Mehl et al., arXiv:2010.07168). So a metal's formation energy can be about 0.1 eV too high for each Sn atom, as our fit to measured intermetallics also finds, with a wide scatter. That changes its energy above the hull only where elemental Sn is a competing phase."], "structure": {"cell": {"a": 8.215, "b": 13.801, "c": 3.91}, "sites": [["Zn", "4i", 0, 0.1524, 0], ["Ga", "4g", 0.1947, 0, 0], ["Ga", "4j", 0, 0.2773, 0.5], ["Ga", "8q", 0.2235, 0.1361, 0.5], ["Sn", "2c", 0.5, 0, 0.5]], "relaxed_in": "r²SCAN", "starting_structure": "a calculated one from the Alexandria database"}, "values": {"sites": {"Sn": {"isomer_shift_mm_per_s": 2.88, "quadrupole_splitting_mm_per_s": -0.26, "Vzz_1e21_V_per_m2": 3.07, "asymmetry": 0.27, "Vzz_axis": "along b (towards a neighbouring Ga)"}}}, "ground_state": {"method": "r²SCAN", "program": "dft", "energy_above_hull_meV_per_atom": 124, "magnetic_order": "none"}, "notes_on_the_results": {"notes": ["At Sn, a coarser mesh of k-points changes the quadrupole splitting by 0.04 mm/s.", "By Löwdin's projections, Sn's valence shell holds 1.51 s and 2.04 p electrons, of which the p orbital along the axis of Vzz holds 0.64 electrons, and the two across it 0.70 each on average. These counts move charge from anions to cations, so they compare only between sites with like neighbours, and to about 0.03 electron. In our tests an imbalance of under 0.2 electron followed the gradient poorly. In a few test crystals an s electron was worth about +3.6 mm/s of shift, and a p electron −0.4.", "The remaining notes are on the crystal's structure and ground state.", "The crystal's relaxation began in space group C2/m with 11 atoms in the primitive cell, and ended within 0.03 Å of the higher symmetry of space group Cmmm."]}, "run_times": {"this_property": ["r²SCAN single point with electric field gradients, 2 runs (11 atoms): 15 s (396 k-points) and 26 s (896 k-points) on 16 vCPUs (Intel Xeon).", "r²SCAN single point (11 atoms, 384 k-points): 15 s on 16 vCPUs (AMD EPYC).", "Together these used 15 vCPU-minutes."]}}